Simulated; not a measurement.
{"formula": "SrWO4", "space_group": "Cmc2_1", "property": "relaxed structure and formation energy", "method": {"name": "r²SCAN", "program": "dft", "known_error": "On oxides and halides in our tests, it missed measured formation enthalpies by 0.07 eV per atom and volumes by 1% on average. Its competing phases and elements may have used any of our builds. Put on one zero, their energies agreed within 0.13 meV per atom in nine of ten, but about one magnetic run in fifty ended in another state."}, "notes": ["The values with spin–orbit coupling rest on a further run, with no atom moved. All the others leave it out.", "The hull is built from a list of measured and predicted phases of these elements, in the same method. Most of those were relaxed by a learned potential and then loosely by DFT, which in a few left the potential's cell as it was.", "In our tests the cohesive energies of 22 transition metals missed by 0.4 eV per atom on average, and a compound carries its elements' errors in proportion.", "A label such as O1 counts that element's sites, in the structure's order.", "The formation energy is relative to fcc Sr (ferromagnetic in r²SCAN, unlike the real metal; the moments lower that metal by about 8 meV per Sr atom), bcc W and O₂ molecules.", "The gap in r²SCAN is typically 20 to 30% too narrow, by our tests."], "values": {"formation_energy_eV_per_atom": -2.791, "energy_above_hull_meV_per_atom": 99, "cohesive_energy_eV_per_atom": 6.31, "band_gap_eV": 2.78, "gap_is_direct": false, "least_direct_gap_eV": 3.05, "density_g_per_cm3": 6.89, "volume_Å3_per_atom": 13.48, "magnetic_order": "none", "formation_energy_with_spin_orbit_eV_per_atom": -2.782, "band_gap_with_spin_orbit_eV": 2.72, "least_direct_gap_with_spin_orbit_eV": 2.98, "dimensions_of_bonding": 3, "is_polar": true, "nearest_neighbours_Å": {"W–O": 1.78, "Sr–O": 2.51}, "neighbours": {"Sr": "9 O at 2.51 to 2.94 Å [2 more O at 3.48 to 3.51 Å]", "W": "6 O at 1.78 to 2.17 Å [WO₆ octahedron, uneven bonds, angles 79 to 96°]", "O1": "2 W at 1.95 Å (167° apart) and 1 Sr at 2.71 Å", "O2": "1 W at 1.86 Å and 3 Sr (2 at 2.51 and 1 at 2.53 Å)", "O3": "1 W at 1.78 Å and 3 Sr (2 at 2.54 and 1 at 2.94 Å)", "O4": "2 W at 1.90 and 2.17 Å (144° apart) and 2 Sr at 2.83 Å"}, "shortest_distances_of_other_pairs_Å": {"Sr–W": 3.42, "Sr–Sr": 3.87, "W–W": 3.87}, "lowest_mixture_of_other_formulas": [{"formula": "Sr7W4O19", "space_group": "C2/m", "share_of_atoms": 0.714, "formation_energy_eV_per_atom": -2.95, "structure_is_from": "the Materials Project"}, {"formula": "WO3", "space_group": "Pbcn", "share_of_atoms": 0.286, "formation_energy_eV_per_atom": -2.313, "structure_is_from": "the Materials Project"}], "energy_above_that_mixture_meV_per_atom": -23}, "measured": ["Measured on SrWO4 (scheelite, I41/a): density 6.354 g/cm³.", "Measured on SrWO4 (tetragonal, I41/a): density 6.372 g/cm³ (X-ray).", "Measured on SrWO4 (scheelite, I41/a): density 6.35 g/cm³ (calculated from X-ray cell).", "Measured on SrWO4 (I41/a): formation enthalpy -1639 kJ/mol, or -2.832 eV/atom (298 K, Barin's thermochemical tables).", "Measured on SrWO4 (I41/a): formation enthalpy -1635 kJ/mol (298 K).", "Measured on SrWO4 (I41/a): formation enthalpy -1639 kJ/mol (298 K, Barin's thermochemical tables)."], "structure": {"cell": {"a": 3.872, "b": 14.519, "c": 5.753}, "sites": [["Sr", "4a", 0, 0.1593, 0], ["W", "4a", 0, 0.4103, 0.0429], ["O", "4a", 0, 0.0807, 0.5721], ["O", "4a", 0, 0.3069, 0.2346], ["O", "4a", 0, 0.343, 0.7848], ["O", "4a", 0, 0.4747, 0.3837]], "relaxed_in": "r²SCAN", "before_relaxation": {"source": "a calculated one from the Alexandria database", "space_group": "Cmc2_1", "cell": {"a": 3.939, "b": 15.145, "c": 5.759}, "sites": [["Sr", "4a", 0, 0.1701, 0], ["W", "4a", 0, 0.4128, 0.0409], ["O", "4a", 0, 0.0812, 0.5622], ["O", "4a", 0, 0.3102, 0.2331], ["O", "4a", 0, 0.3433, 0.7776], ["O", "4a", 0, 0.478, 0.3611]]}}, "notes_on_the_results": {"notes": ["DFT reaches this structure both by itself and after a learned potential has taken the relaxation's first steps. No distortion of lower symmetry was looked for, except any that an order of spins or orbitals brings, so the crystal may be unstable against one.", "Through its 9 O, Sr shares faces with 2 Sr and 2 W, edges with 4 Sr and 1 W, and corners with 4 W. Through its 6 O, W shares faces with 2 Sr, an edge with 1 Sr, and corners with 4 Sr and 4 W (W–O–W 144 to 167°).", "The crystal lies 99 meV per atom above another structure of this formula, one from the Materials Project in space group I4_1/a. That structure has a formation energy of −2.890 eV per atom and 14.6 Å³ per atom, and is listed with 12 atoms in its primitive cell. On its own mesh of k-points, that structure's gap is 5.0 eV in r²SCAN. The Materials Project or the COD lists a sample in that space group.", "No moments survive from a start with parallel spins.", "The band gap is indirect, from a point near k = (0.5, 0.19, 0.34) to Γ. The least direct gap lies at Γ. Here k is in the reciprocal axes of the conventional cell."]}, "run_times": {"relaxation_and_ground_state": ["The learned potential PET-MAD, first guess at the structure, which DFT may not use (12 atoms): 10 s on 4 vCPUs (Intel Xeon).", "r²SCAN single point, 4 runs (12 atoms): from 9 s (48 k-points) to 17 s (240 k-points) on 4 vCPUs (AMD EPYC), summing to 55 s.", "r²SCAN relaxation, 2 runs (12 atoms): 16 s (60 k-points, 7 steps) and 16 s (36 k-points, 8 steps) on 4 vCPUs (AMD EPYC).", "r²SCAN single point with band energies, 3 runs (12 atoms, 60 k-points): from 11 s (bands at 15 k-points) to 29 s (bands at 103 k-points) on 4 vCPUs (AMD EPYC), summing to 52 s.", "r²SCAN+SOC single point with band energies (12 atoms, 48 k-points, bands at 12 k-points): 7 s on 16 vCPUs (AMD EPYC).", "Together these used 12 vCPU-minutes."]}}